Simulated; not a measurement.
{"formula": "ZrC", "space_group": "Fm-3m", "property": "relaxed structure and ground state", "method": {"name": "HSEsol", "program": "dft", "in_general": "The crystal is relaxed with density functional theory in a plane-wave PAW code, using HSEsol, a hybrid of PBEsol with a quarter of exact exchange at short range, with spin. DFT starts from a learned potential's guess (PET-MAD or PET-OMat) where that lies near the starting structure, and from the starting structure too where the guess goes far. A few collinear magnetic orders are tried wherever a moment survives, and the relaxation keeps the starting symmetry unless such an order lowers it. All this is at 0 K, for perfectly ordered crystals, without zero-point energy, spin–orbit coupling, a Hubbard U or long-range dispersion forces. Here r²SCAN relaxes each crystal first and searches its magnetic orders. HSEsol then relaxes it again on a coarser k-mesh, and its energy is corrected to the usual mesh by the change that r²SCAN shows between the two. In HSE06, where we tested it, that leaves an error of about 2 meV per atom in an insulator, and up to 20 in a metal. Where both functionals give a crystal no moments and a gap of over 0.15 eV, and r²SCAN shows that the coarser mesh displaces its structure, that is corrected in the same way.", "caveats": ["HSEsol keeps HSE06's screening length, which HSE06's authors chose partly by its agreement with 13 solids' measured band gaps."]}, "notes": ["HSEsol began from r²SCAN's result, and ran on a coarser k-mesh. Its energy is corrected to the usual mesh by the change that r²SCAN shows between the two, which in a metal leaves it uncertain by 5 to 20 meV per atom."], "values": {"volume_Å3_per_atom": 12.7, "density_g_per_cm3": 6.75, "formation_energy_eV_per_atom": -1.013, "band_gap_eV": 0.0, "magnetic_order": "none"}, "structure": {"cell": {"a": 4.666}, "sites": [["Zr", "4a", 0, 0, 0], ["C", "4b", 0.5, 0.5, 0.5]], "relaxed_in": "HSEsol", "starting_structure": "a measured one from the Crystallography Open Database", "before_relaxation": {"space_group": "Fm-3m", "cell": {"a": 4.7}, "sites": [["Zr", "4a", 0, 0, 0], ["C", "4b", 0.5, 0.5, 0.5]]}}, "measured": ["Measured at 298 K: a = 4.700 Å (Journal of Solid State Chemistry, 2012; COD 1562921). The relaxed volume is 2.1% smaller."], "notes_on_the_results": {"notes": ["Relaxed ZrC: space group Fm-3m, 2 atoms in the primitive cell, 12.70 Å³ per atom, 6.75 g/cm³", "Neighbours: Zr has 6 C at 2.33 Å and 12 Zr at 3.30 Å [ZrC₆ octahedron]. C has 6 Zr at 2.33 Å.", "Formation energy: −1.013 eV per atom, from ω-Zr (space group P6/mmm; HSEsol puts this form 12 meV per atom lower than hcp Zr) and graphite (space group P6_3/mmc).", "Magnetism: no moments. No lower state with moments came from a search in r²SCAN.", "r²SCAN had relaxed the crystal to 13.07 Å³ per atom.", "Band gap (HSEsol): none, so it is a metal."]}, "run_times": {"this_calculation": ["r²SCAN single point, 6 runs (2 atoms): from 1 s (2,000 k-points, light settings) to 3 s (2,000 k-points, spin-polarised, light settings) on 4 vCPUs (Intel Xeon), summing to 11 s.", "r²SCAN relaxation, 2 runs (2 atoms, 4 steps): 6 s (15×15×15 k-mesh) and 6 s (20×20×20 k-mesh) on 4 vCPUs (Intel Xeon).", "HSEsol relaxation (2 atoms, 12×12×12 k-mesh, 5 steps): 81 s on 16 vCPUs (Intel Xeon).", "Together these used 23 vCPU-minutes."]}}